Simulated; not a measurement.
{"formula": "BiScGeO5", "space_group": "C2/c", "property": "relaxed structure and formation energy", "method": {"name": "r²SCAN", "program": "dft", "known_error": "On oxides and halides in our tests, it missed measured formation enthalpies by 0.07 eV per atom and volumes by 1% on average. Its competing phases and elements may have used any of our builds. Put on one zero, their energies agreed within 0.13 meV per atom in nine of ten, but about one magnetic run in fifty ended in another state."}, "notes": ["A learned potential took the relaxation's first steps, and DFT finished it. No distortion of lower symmetry was looked for, except any that an order of spins or orbitals brings, so the crystal may be unstable against one.", "The values with spin–orbit coupling rest on a further run, with no atom moved. All the others leave it out. In our tests on four compounds of Pb, formation energies lay 0.12 eV per atom below measured enthalpies on average without the coupling, and 0.03 below with it.", "The hull is built from a list of measured and predicted phases of these elements, in the same method. Most of those were relaxed by a learned potential and then loosely by DFT, which in a few left the potential's cell as it was.", "In our tests the cohesive energies of 22 transition metals missed by 0.4 eV per atom on average, and a compound carries its elements' errors in proportion.", "Without spin–orbit coupling, which lowers free atoms of Tl, Pb, Bi and Po, the cohesive energy is too high.", "A label such as O1 counts that element's sites, in the structure's order.", "Our list of phases has no other structure of this formula, so none was compared.", "With spin–orbit coupling a gap in r²SCAN is usually too narrow, so it needn't be nearer the real one than the gap without."], "structure": {"cell": {"a": 6.782, "b": 9.341, "c": 7.259, "beta": 112.68}, "sites": [["Bi", "4e", 0, 0.3145, 0.25], ["Sc", "4a", 0, 0, 0], ["Ge", "4e", 0, 0.6749, 0.25], ["O", "4e", 0, 0.0904, 0.25], ["O", "8f", 0.1152, 0.2146, 0.6173], ["O", "8f", 0.1839, 0.4321, 0.9323]], "relaxed_in": "r²SCAN", "before_relaxation": {"source": "a calculated one from the Alexandria database", "space_group": "C2/c", "cell": {"a": 6.871, "b": 9.393, "c": 7.352, "beta": 112.94}, "sites": [["Bi", "4e", 0, 0.3151, 0.25], ["Sc", "4a", 0, 0, 0], ["Ge", "4e", 0, 0.673, 0.25], ["O", "4e", 0, 0.0882, 0.25], ["O", "8f", 0.1139, 0.2157, 0.6164], ["O", "8f", 0.1826, 0.4366, 0.9305]]}}, "values": {"formation_energy_eV_per_atom": -2.288, "energy_above_hull_meV_per_atom": 45, "cohesive_energy_eV_per_atom": 5.34, "band_gap_eV": 3.0, "gap_is_direct": false, "least_direct_gap_eV": 3.08, "density_g_per_cm3": 6.36, "volume_Å3_per_atom": 13.26, "magnetic_order": "none", "formation_energy_with_spin_orbit_eV_per_atom": -2.227, "band_gap_with_spin_orbit_eV": 2.65, "least_direct_gap_with_spin_orbit_eV": 2.72, "dimensions_of_bonding": 3, "is_polar": false, "nearest_neighbours_Å": {"Ge–O": 1.74, "Sc–O": 2.0, "Bi–O": 2.09}, "neighbours": {"Bi": "7 O (1 at 2.09 and 6 at 2.42 to 2.76 Å) [2 more O at 3.21 Å]", "Sc": "6 O (2 at 2.00, 2 at 2.10 and 2 at 2.20 Å) [ScO₆ octahedron, angles 81 to 99°]", "Ge": "4 O (2 at 1.74 and 2 at 1.78 Å) [GeO₄ tetrahedron, angles 105 to 114°]", "O1": "2 Sc at 2.00 Å and 1 Bi at 2.09 Å", "O2": "1 Ge at 1.78 Å, 1 Sc at 2.20 Å and 2 Bi at 2.42 and 2.64 Å", "O3": "1 Ge at 1.74 Å, 1 Sc at 2.10 Å (Ge–O–Sc 136°) and 1 Bi at 2.76 Å"}, "shortest_distances_of_other_pairs_Å": {"Bi–Ge": 3.37, "Bi–Sc": 3.45, "Sc–Ge": 3.54, "Sc–Sc": 3.63}, "lowest_mixture_of_other_formulas": [{"formula": "Bi4Ge3O12", "space_group": "I-43d", "share_of_atoms": 0.594, "formation_energy_eV_per_atom": -1.602, "structure_is_from": "the Materials Project"}, {"formula": "Sc2GeO5", "space_group": "C2/c", "share_of_atoms": 0.25, "formation_energy_eV_per_atom": -3.118, "structure_is_from": "the Materials Project"}, {"formula": "Sc2O3", "space_group": "Ia-3", "share_of_atoms": 0.156, "formation_energy_eV_per_atom": -3.857, "structure_is_from": "the Materials Project"}], "energy_above_that_mixture_meV_per_atom": 45}, "notes_on_the_results": {"notes": ["Through its 7 O, Bi shares edges with 2 Bi, 4 Sc and 1 Ge, and corners with 4 Ge. Through its 6 O, Sc shares edges with 4 Bi, and corners with 2 Sc (Sc–O–Sc 130°) and 4 Ge. Through its 4 O, Ge shares an edge with 1 Bi, and corners with 4 Bi and 4 Sc.", "The formation energy is relative to rhombohedral Bi, hcp Sc (ferromagnetic in r²SCAN, unlike the real metal; the moments lower that metal by about 40 meV per Sc atom), diamond Ge and O₂ molecules.", "No moments survive from a start with parallel spins.", "The band gap is indirect, from Γ to a point near k = (0.29, 0, −0.33). The least direct gap lies at a point near k = (0.23, 0, −0.29). Here k is in the reciprocal axes of the conventional cell.", "Without spin–orbit coupling, a wide gap in r²SCAN of an oxide of Bi is typically within about 10% of the measured edge of absorption."]}, "run_times": {"relaxation_and_ground_state": ["The learned potential PET-MAD, first guess at the structure, which DFT may not use (16 atoms): 14 s on 4 vCPUs (AMD EPYC).", "r²SCAN single point, 2 runs (16 atoms): 11 s (30 k-points) and 17 s (45 k-points, spin-polarised) on 4 vCPUs (AMD EPYC).", "r²SCAN single point (16 atoms, 192 k-points): 9 s on 16 vCPUs (AMD EPYC).", "r²SCAN relaxation (16 atoms, 45 k-points, 6 steps): 10 s on 16 vCPUs (AMD EPYC).", "r²SCAN single point with band energies (16 atoms, 48 k-points, bands at 119 k-points): 12 s on 16 vCPUs (AMD EPYC).", "r²SCAN single point with band energies (16 atoms, 48 k-points, bands at 16 k-points): 11 s on 4 vCPUs (AMD EPYC).", "r²SCAN+SOC single point with band energies, 2 runs (16 atoms, 30 k-points): 18 s (bands at 13 k-points) and 25 s (with a search for the band edges over many further k-points) on 16 vCPUs (AMD EPYC).", "Together these used 23 vCPU-minutes."]}}